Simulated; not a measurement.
{"title": "A matched pair for the selective deposition of Ru: Ru(EtCp)₂, with no inhibitor, on Mo₂N(001) and on SiOCH", "precursor": "Ru(EtCp)₂ [bis(ethylcyclopentadienyl)ruthenium]", "co-reactant": "H₂ [hydrogen]", "series": ["Selective deposition: Ru(EtCp)₂ [bis(ethylcyclopentadienyl)ruthenium], with no inhibitor, on two surfaces. The first is each member in turn, and the second is methylated amorphous SiO₂ (a model of SiOCH), with 2.8 Si–CH₃ and 1.4 OH per nm²"], "method": "Plane-wave PAW DFT, on periodic slabs. Learned potentials quenched any glass and proposed the poses and paths, and r²SCAN+rVV10 refined the lowest, so it gives the structures, bond lengths and charges. The other functionals' energies are single points on those structures, with hybrids only where the slab has a gap. A lower pose or path may exist, and only a few sorts of first reaction were searched.", "known_errors": "Such calculations failed our test of whether they predict a measured selectivity. A kinetic rule, which we fixed beforehand, turned their energies into a call of growth on one surface, on the other, or with no selectivity. It was right for 22 of 50 published cases (44%), where always saying “no selectivity” is right for 25. Of the 25 selective cases it got 6 and had 3 backwards, and it called 9 of the other 25 selective. Where all the functionals agreed it was right for 19 of 38. On 24 further cases it got 11, as does that same guess. This tests the slabs, the energies and that rule together, and says nothing of any one energy's accuracy. The simpler comparisons of rates that are given here weren't tested themselves, and neither they nor the methods' agreement should be read as a forecast of whether or where a film grows. Each surface is one small, ideal patch, which is taken to stay as it is. A rate is that of the most reactive site that was found, however scarce, so a face with few such sites can seem as reactive as one with many. Steps, grain boundaries, dirt, later reactions, the precursor's decomposition in the gas and the growth of nuclei are left out, so a ratio of first steps' rates isn't a film's selectivity. This method's transition states missed our check against measurements: r²SCAN+rVV10 put 18 of 19, mostly of small molecules on silicon and metals, lower against the gas than experiments do, and was off by 0.38 eV on average (76% of their mean size, or 3.7 decades in a rate at 250 °C), and rev-vdW-DF2 by 0.30 eV (59%). A second check judged r²SCAN+rVV10's mean errors by pass marks that we fixed beforehand. Its measurements are mostly of small molecules, and its desorptions mostly of weakly bound ones, near 200 K. The 55 free-energy barriers to desorption from metals were 22% off, mostly too high, which passes, but is no better than guessing one value for all (rev-vdW-DF2 was 30% off, mostly too low, and misses). Without Au and Ag r²SCAN+rVV10's error is 32%, which would miss. The 31 on bare oxides and graphite were 18% off, which passes (rev-vdW-DF2 was 29% off, and misses). The 20 prefactors of desorption were 1.5 decades off, mostly too high, which only just passes, but is no better than guessing one value for all. The 16 free-energy barriers to a first reaction on metals were 26% off, mostly too low, which misses (rev-vdW-DF2 was 26% off, mostly too low, and misses). The 14 free-energy barriers to a layer's decomposition on metals were 51% off, mostly too high, which misses, and is no better than guessing one value for all (rev-vdW-DF2 was 50% off, and misses). The worst was four times too high, in a perfect layer that left its fragments no free site, and 3 more layers gave no value. The 10 chances that a precursor reacts at a collision were 4.2 decades off, too high in 8, which misses, and is no better than guessing one value for all (rev-vdW-DF2 was 4.0 decades off, too high in 8, and misses). About half of those references are our estimates from the dose that saturates a face, whereas the calculation is for its best site. The 12 chances that H₂ or CH₄ reacts at a collision with a metal were 1.6 decades off, too high in 12, which passes (rev-vdW-DF2 was 1.0 decades off, too high in 10, and passes). The 43 full layers' densities were 27% off, which misses. On metals the outcome was right for 42 of 43 molecules that react on heating, and 18 of 27 that leave whole, which misses. Another 5 of its slowest cases hadn't ended. No rate was checked for a precursor of Mo, Ru or Hf, on a native oxide, or for any precursor on a layer. The Mo₂N(001) slab isn't in its lowest form. The values here count from the slab as it was prepared, unless they say otherwise. The SiOCH slab may not be in its lowest form. ", "definitions": "Energies are electronic ones, in eV, with no zero-point term. A binding energy, a top and a reaction energy count from the surface and the molecule apart, and are negative where they lie lower. A reaction's top is its highest saddle, or what stands in for one, and its products may lie higher still. Its barrier is that top above the whole molecule's bound state, as it's given. No barrier was searched between that state and the gas or a path's start, so the desorption barrier is taken as the binding's size. A reaction's values are those of the site where its path was followed, and its product may lie lower at another. A table of the fastest reaction's rates takes each method's own fastest at each temperature. A star marks what is bound to the surface, and ·H a molecule or ligand that has taken up a hydrogen.", "rates": {"about": "Rates are by transition-state theory, from each named method's energies on r²SCAN+rVV10's structures, with a value for each temperature. The spread is the range of the methods' logarithms. rev-vdW-DF2 and optB88-vdW are close kin, so their agreement shows little. Gases are ideal, with their translation, rigid rotation, symmetry number and spin. Calculated vibrations are r²SCAN+rVV10's harmonic ones, of the whole molecule and of the surface's light atoms that it engages. A small imaginary one counts as real, and any under 50 cm⁻¹ is raised to that. Estimated vibrations come from a rule of ours, which turns a gas's rigid motions into soft vibrations and is fitted to calculated ones, so their prefactors are only typical ones. On 919 calculated states, most of them outside that fit, it misses the free energy's thermal part by 12% on average (about 13-fold in a rate at 280 °C), and by far more with bulky ligands, so it's shifted to match a like calculated state where there is one. Every site is taken to cover 0.2 nm², to match the calculated one, to ignore its neighbours and to trap each molecule that strikes it while it's empty. Desorption follows from that by detailed balance. “At once” marks a constant over kT/h, about 10¹³ s⁻¹, where this theory fails and no spread is given. A reaction's rate is how fast an unreacted site is converted for good, if that were its only reaction. A product can fall back until its by-product leaves, or until a further step uses it up, which is assumed to take a second. Only the time that a site spends unreacted is counted, so a rate can exceed that step's. An H atom that splits off an arriving molecule on a metal is assumed not to return. The rate includes the wait for a molecule, so it can't exceed the collisions, and methods that all reach that limit may still differ on the barrier. Tunnelling, other conformers and a weakly bound molecule's free gliding are left out, so the spread isn't the whole error. These are single steps on an ideal face, and not rates of growth.", "celsius": [150, 250, 350], "pressures_Pa": {"precursor": 10, "co-reactant": 100}}, "surfaces": {"Mo₂N(001)": {"is": "bare β-Mo₂N(001)", "note": "In r²SCAN+rVV10 this slab is slightly lower with weak magnetic moments, which may be an artefact of the functional.", "work_function_eV": {"r²SCAN+rVV10": 3.78}}, "SiOCH": {"is": "methylated amorphous SiO₂ (a model of SiOCH), with 2.8 Si–CH₃ and 1.4 OH per nm²", "note": "This is one patch of 1.5 nm² of one glass, whose sites differ from each other and from other patches'. It has strained small rings, and hollows about 5 Å deep. Its methyls are all on top, where a real low-k film also has them inside, and often pores.", "slab's_band_edges_from_the_vacuum_eV": {"r²SCAN+rVV10": {"highest_filled": -7.73, "lowest_empty": -1.43}, "HSE06-D3(BJ)": {"highest_filled": -8.57, "lowest_empty": -1.24}}}}, "precursor_on_the_clean_surfaces": {"Mo₂N(001)": {"cell": "1.44 nm², 96 atoms before the gas, 3×3 k-points and 510 eV", "doubts": ["Some of these results are doubtful; see the notes after them."], "whole_molecule": {"held_by": "1 bond between its Ru and the face's N and 12 bonds between its C and the face's Mo", "shortest_distances_Å": {"its Ru to the face's N": 2.02, "its C to the face's Mo": 2.23}, "its_most_stretched_bond": "Ru–C, by 46%", "bader_charge_of_the_bound_molecule_e": -1.8, "binding_energy_eV": {"r²SCAN+rVV10": -2.62, "rev-vdW-DF2": -2.28, "optB88-vdW": -2.08, "spread": "0.54 eV (21%)"}, "vibrations": "calculated"}, "fastest_reaction_by_r²SCAN+rVV10_at_250_C": {"equation": "Ru(EtCp)₂ → C₁₄H₁₇Ru* + H*, by C–H scission, on the face's metal atoms", "doubts": ["Some of these results are doubtful; see the notes after them."], "sort": "scission of one of its C–H bonds on the face's metal atoms", "lengths_at_its_top_Å": {"C–H, parting": 1.66}, "bader_charge_of_the_gas's_atoms_at_its_end_e": -1.55, "reaction_energy_eV": {"r²SCAN+rVV10": -2.52, "rev-vdW-DF2": -2.19, "optB88-vdW": -2.15, "spread": "0.37 eV (15%)"}, "vibrations": "calculated", "log10_prefactor_per_second_at_250_C": 14.1, "notes_on_the_results": {"doubts": ["By r²SCAN+rVV10 at 250 °C its H could return within a second, so its rate holds only if that H is carried off."]}}, "other_reactions": [{"equation": "Ru(EtCp)₂ → Ru(EtCp)* + EtCp*", "doubts": ["Some of these results are doubtful; see the notes after them."], "r²SCAN+rVV10": {"reaction_energy_eV": -3.92}, "notes_on_the_results": {"doubts": ["One of its bonds parts where no saddle was located, so its saddle is that of another stage.", "Its reaction energy is that of a lower form of the product, to which no way was calculated."]}}, {"equation": "Ru(EtCp)₂ → C₁₄H₁₇Ru* + H*, by C–H scission, with the H going to the face's N", "doubts": ["Some of these results are doubtful; see the notes after them."], "r²SCAN+rVV10": {"reaction_energy_eV": -1.5}, "notes_on_the_results": {"doubts": ["At 250 °C its product mostly falls back.", "Its path passes through a reacted state 1.1 eV below its product in r²SCAN+rVV10, in which the new bonds aren't yet those of the equation. The reaction may stop there, and that earlier step has no rate of its own here."]}}], "notes_on_the_results": {"doubts": ["The bound molecule has a bond far longer than in the gas (Ru–C, by 46%), so it's only loosely called whole. Its binding, and the barriers that count from it, are those of a molecule that has already opened or partly come apart."]}}, "SiOCH": {"cell": "1.45 nm², 109 atoms before the gas, 1×1 k-points and 540 eV", "whole_molecule": {"held_by": "no bond or hydrogen bond, going by distances", "shortest_distances_Å": {"its C to the face's H": 2.1}, "bader_charge_of_the_bound_molecule_e": 0.03, "binding_energy_eV": {"r²SCAN+rVV10": -0.84, "rev-vdW-DF2": -0.77, "optB88-vdW": -1.1, "HSE06-D3(BJ)": -0.97, "ωB97M-V": -0.9, "spread": "0.33 eV (39%)"}, "vibrations": "calculated", "desorption": {"log10_prefactor_per_second_at_250_C": 17.3, "log10_rate_constant_per_second": {"r²SCAN+rVV10": [8.6, 10.3, 11.4], "rev-vdW-DF2": [9.3, 10.9, 11.9], "optB88-vdW": [5.5, 7.8, 9.3], "HSE06-D3(BJ)": [7.0, 9.0, 10.3], "ωB97M-V": [7.8, 9.6, 10.8], "spread": [3.8, 3.1, 2.6]}}}, "fastest_reaction_by_r²SCAN+rVV10_at_250_C": {"equation": "O–H* + Ru(EtCp)₂ → O–Ru(EtCp)* + EtCpH", "doubts": ["Some of these results are doubtful; see the notes after them."], "sort": "exchange of its EtCp with the face's O–H", "lengths_at_its_top_Å": {"O–H, parting": 1.24, "H–C, forming": 1.35, "Ru–O, forming": 2.17}, "reaction_energy_with_the_by_product_in_the_gas_eV": {"r²SCAN+rVV10": 1.98, "rev-vdW-DF2": 1.89, "optB88-vdW": 1.57, "HSE06-D3(BJ)": 1.96, "ωB97M-V": 2.02, "spread": "0.45 eV (23%)"}, "desorption_barrier_of_the_by_product_eV": {"r²SCAN+rVV10": 1.73, "rev-vdW-DF2": 1.62, "optB88-vdW": 1.71, "HSE06-D3(BJ)": 1.57, "ωB97M-V": 1.57, "spread": "0.16 eV (9%)"}, "vibrations": "calculated", "log10_prefactor_per_second_at_250_C": 12.2, "notes_on_the_results": {"doubts": ["A stretch of its way has no located saddle, and a higher one may lie there."]}}}}, "co_reactant_on_the_clean_surface": {"Mo₂N(001)": {"cell": "1.44 nm², 96 atoms before the gas, 3×3 k-points and 510 eV", "whole_molecule": {"held_by": "2 bonds between its H and the face's Mo", "shortest_distances_Å": {"its H to the face's Mo": 1.89}, "its_most_stretched_bond": "H–H, by 15%", "bader_charge_of_the_bound_molecule_e": -0.16, "binding_energy_eV": {"rev-vdW-DF2": -0.51, "optB88-vdW": -0.49}, "vibrations": "calculated", "desorption": {"log10_prefactor_per_second_at_250_C": 15.4, "log10_rate_constant_per_second": {"r²SCAN+rVV10": [8.8, 10.0, 10.9], "rev-vdW-DF2": [10.3, 11.3, 11.9], "optB88-vdW": [10.6, 11.5, 12.2], "spread": [1.8, 1.5, 1.3]}}}, "fastest_reaction_by_r²SCAN+rVV10_at_250_C": {"equation": "H₂ → H* + H*, on the face's metal atoms", "doubts": ["Some of these results are doubtful; see the notes after them."], "sort": "scission of its H–H bond on the face's metal atoms", "lengths_at_its_top_Å": {"H–H, parting": 1.34}, "bader_charge_of_the_gas's_atoms_at_its_end_e": -0.94, "barrier_eV": {"r²SCAN+rVV10": 0.17, "rev-vdW-DF2": 0.21, "optB88-vdW": 0.22, "spread": "0.05 eV (29%)"}, "top_eV": {"r²SCAN+rVV10": -0.47, "rev-vdW-DF2": -0.3, "optB88-vdW": -0.27, "spread": "0.20 eV (43%)"}, "reaction_energy_eV": {"r²SCAN+rVV10": -0.92, "rev-vdW-DF2": -0.88, "optB88-vdW": -0.73, "spread": "0.19 eV (21%)"}, "vibrations": "calculated", "log10_prefactor_per_second_at_250_C": 13.4, "notes_on_the_results": {"doubts": ["By r²SCAN+rVV10 at 250 °C its H could return within a second, so its rate holds only if that H is carried off.", "Its reaction energy is that of a lower form of the product, to which no way was calculated."]}}, "log10_rate_of_the_fastest_reaction_per_site_per_second": {"r²SCAN+rVV10": [6.3, 6.2, 6.2], "rev-vdW-DF2": [6.2, 6.1, 6.0], "optB88-vdW": [6.2, 6.1, 5.9], "spread": [0.1, 0.1, 0.3]}, "other_reactions": [{"equation": "H₂ → H* + H*, with one H going to the face's N", "doubts": ["Some of these results are doubtful; see the notes after them."], "r²SCAN+rVV10": {"top_eV": 0.46, "reaction_energy_eV": -0.08}, "notes_on_the_results": {"doubts": ["At 250 °C its product mostly falls back.", "Its reaction energy is that of a lower form of the product, to which no way was calculated."]}}]}}, "co_reactant_on_what_the_precursor_leaves_at_250_C": {"SiOCH": {"the_fragment": "It's the product of O–H* + Ru(EtCp)₂ → O–Ru(EtCp)* + EtCpH. The fragment is taken as given. By r²SCAN+rVV10 at 250 °C and 10 Pa it forms at 10^-14.5 s⁻¹ for each site. That first reaction has doubts of its own. An atom that is called the face's may be the fragment's.", "cell": "1.45 nm², 125 atoms before the gas, 1×1 k-points and 540 eV", "whole_molecule": {"held_by": "2 bonds between its H and the face's Ru", "shortest_distances_Å": {"its H to the face's Ru": 1.72}, "its_most_stretched_bond": "H–H, by 15%", "bader_charge_of_the_bound_molecule_e": -0.03, "binding_energy_eV": {"r²SCAN+rVV10": -0.53, "rev-vdW-DF2": -0.43, "optB88-vdW": -0.41, "HSE06-D3(BJ)": -0.53, "ωB97M-V": -0.49, "spread": "0.12 eV (23%)"}, "vibrations": "calculated", "desorption": {"log10_prefactor_per_second_at_250_C": 15.3, "log10_rate_constant_per_second": {"r²SCAN+rVV10": [10.1, 11.1, 11.8], "rev-vdW-DF2": [11.3, 12.1, 12.6], "optB88-vdW": [11.5, 12.2, 12.7], "HSE06-D3(BJ)": [10.1, 11.1, 11.8], "ωB97M-V": [10.6, 11.5, 12.1], "spread": [1.4, 1.1, 0.9]}}}, "fastest_reaction_by_r²SCAN+rVV10_at_250_C": {"equation": "Ru(EtCp)* + H₂ → RuH* + EtCpH", "doubts": ["Some of these results are doubtful; see the notes after them."], "sort": "transfer of its hydrogen to the fragment's EtCp", "lengths_at_its_top_Å": {"H–H, parting": 2.02, "H–C, forming": 1.5, "Ru–H, forming": 1.54}, "reaction_energy_with_the_by_product_in_the_gas_eV": {"r²SCAN+rVV10": 3.14, "rev-vdW-DF2": 3.48, "optB88-vdW": 3.49, "HSE06-D3(BJ)": 3.05, "ωB97M-V": 3.08, "spread": "0.44 eV (14%)"}, "the_same_with_the_product_settled_to_a_lower_form_which_the_rates_do_not_use_eV": {"r²SCAN+rVV10": 3.03, "rev-vdW-DF2": 3.35, "optB88-vdW": 3.36, "HSE06-D3(BJ)": 2.93, "ωB97M-V": 2.91, "spread": "0.45 eV (15%)"}, "desorption_barrier_of_the_by_product_eV": {"r²SCAN+rVV10": 3.23, "rev-vdW-DF2": 3.51, "optB88-vdW": 3.51, "HSE06-D3(BJ)": 3.06, "ωB97M-V": 2.91, "spread": "0.60 eV (19%)"}, "vibrations": "calculated", "log10_prefactor_per_second_at_250_C": 13.3, "notes_on_the_results": {"doubts": ["By r²SCAN+rVV10 at 250 °C its product mostly falls back, so its rate rests on the assumed further step, and would be higher if that is quicker.", "Another proposed path, which might be lower, came to nothing in DFT.", "The total spin changes on its way, and that crossing wasn't calculated."]}}, "other_reactions": [{"equation": "Ru(EtCp)* + H₂ → RuH(EtCp)* + H*, with that H on an atom that held the fragment", "doubts": ["Some of these results are doubtful; see the notes after them."], "r²SCAN+rVV10": {"reaction_energy_eV": 0.22}, "notes_on_the_results": {"doubts": ["At 250 °C its product mostly falls back.", "Its reaction energy is that of a lower form of the product, to which no way was calculated."]}}]}}, "comparison": {"about": "These are calculated steps on ideal slabs, and no forecast of whether or where a film grows, even where the methods agree. A rule that we built on such steps called 22 of 50 published cases of selective deposition rightly (44%), where always saying “no selectivity” gets 25. What follows comes from the same states as the rates above. The precursor's uptake is how often an empty site gains it for at least a second. Where the bound molecule stays that long, every collision is assumed to count, less any that a calculated saddle before that state turns back. Otherwise it's the collisions times the chance of its likeliest reaction that leaves its central atom there. It has a range where a product can fall back or carry that atom off, or where the whole molecule, if it ignored its neighbours, would fill most sites but leaves within a second, as the further step that uses that state up takes a second or no time. Where r²SCAN+rVV10 has a by-product leave within that second, its calculated exit is the further step, and gives no range.", "log10_of_the_precursor's_uptake_on_Mo₂N(001)_over_that_on_SiOCH": {"r²SCAN+rVV10": ["18.8 to 22.8", 18.6, 15.6], "rev-vdW-DF2": ["19.1 to 22.0", 17.8, 15.0], "optB88-vdW": ["14.4 to 18.1", 14.7, 12.4], "spread": [4.7, 3.9, 3.2]}, "at_250_C": "By r²SCAN+rVV10, on Mo₂N(001) the precursor binds by 2.6 eV and stays, and is assumed to be taken up at every collision, which is an upper limit, as any barrier on its way in is left out. On Mo₂N(001) its bound state already has a bond far longer than in the gas, and so is partly reacted. On SiOCH the precursor is taken up by reacting (O–H* + Ru(EtCp)₂ → O–Ru(EtCp)* + EtCpH), at under 10^-10 s⁻¹. On SiOCH part of that reaction's way has no calculated top, so the rate may be too high. Its calculated uptake is at least tenfold faster on Mo₂N(001) by all 3 methods."}, "run_times": {"about": "Measured hours of all the calculations that this pair draws on, most of which other records share. A card is a GPU.", "programs": ["dft", "dft", "PET-MAD-S 1.6.0", "dft-python", "simple-dftd3 1.7"], "r²SCAN+rVV10": {"core_hours": 5912.51, "card_hours": 0.04}, "rev-vdW-DF2": {"core_hours": 104.2}, "optB88-vdW": {"core_hours": 113.26}, "HSE06-D3(BJ)": {"core_hours": 10.07, "card_hours": 0.12}, "ωB97M-V": {"core_hours": 32.08, "card_hours": 0.28}, "searches, and other runs": {"core_hours": 566.08, "card_hours": 0.11}}}